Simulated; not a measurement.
{"formula": "AgIn5S8", "space_group": "C2", "property": "Bader charges", "method": {"name": "r²SCAN+rVV10, with Bader's analysis of the density", "program": "our DFT code", "known_error": "In our tests on over 100 crystals, our DFT code's and VASP's mean charges of an element differed by 0.01 e in the median, and by about 0.3 e at most, in perchlorates, where our DFT code's match a calculation with all the electrons."}, "notes": ["A Bader charge is not an oxidation state: in a salt it's usually smaller, and in an alloy it also counts how the atoms share the space.", "Our own script averages the atoms' charges, and gives any maximum of the density on a bond between two like atoms of a non-metal or metalloid to those atoms.", "The remaining notes are on the crystal's structure and ground state.", "r²SCAN+rVV10 puts Cu's and Ag's filled d levels too high, so such a compound's gap is typically 0.6 to 1.1 eV too narrow, and can close."], "values": {"mean_charges_e": {"Ag": 0.39, "In": 1.32, "S": -0.87}, "mean_basin_volumes_Å3": {"Ag": 22.1, "In": 18.9, "S": 29.6}}, "structure": {"cell": {"a": 7.953, "b": 11.136, "c": 7.97, "beta": 90.45}, "sites": [["Ag", "2a", 0, 0, 0], ["In", "2a", 0, 0.4814, 0], ["In", "2b", 0, 0.0067, 0.5], ["In", "2b", 0, 0.4903, 0.5], ["In", "4c", 0.2383, 0.2426, 0.2394], ["S", "4c", 0.0086, 0.6235, 0.2487], ["S", "4c", 0.0263, 0.134, 0.7463], ["S", "4c", 0.244, 0.8627, 0.4899], ["S", "4c", 0.2481, 0.858, 0.0194]], "relaxed_in": "r²SCAN+rVV10", "starting_structure": "a guess, made by putting other elements into another crystal's structure, and relaxing or resizing it with learned potentials"}, "ground_state": {"method": "r²SCAN+rVV10", "program": "our DFT code", "energy_above_hull_meV_per_atom": 64, "magnetic_order": "none"}, "notes_on_the_results": {"notes": ["The remaining notes are on the crystal's structure and ground state.", "The crystal lies 64 meV per atom above another structure of this formula, one from the Materials Project in space group F-43m."]}, "run_times": {"this_property": ["Our DFT code, r²SCAN+rVV10 single point with Bader charges (14 atoms, 128 k-points): 21 s on 16 vCPUs (AMD EPYC)."]}}